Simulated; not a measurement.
{"material": "amorphous Hf₀.₅Sc₀.₅O₁.₅N₀.₁₇ on monolayer MoTe₂", "family": "amorphous insulators on monolayer channels", "design": {"channel": "MoTe2", "host": "Hf", "guest": "Sc", "share": 0.5, "nitrogen": 0.1}, "what": "one periodic stack of amorphous Hf₀.₅Sc₀.₅O₁.₅N₀.₁₇ and monolayer MoTe₂, with two interfaces", "formula": "Hf27Mo12Sc27H8N9O85Te24", "method": "A stack is periodic, with one perfect trigonal prismatic sheet of 12 formula units between the two faces of a film of the insulator. The film was melted and quenched alone by the learned potential PET-MAD, with every mass set to 25 u, and four hydrogens on each face, which extra anions balance (two H₂O in an oxide). Restraints kept it within 21 Å, the anions apart, and each hydrogen on an anion near its face. That potential, with D3's dispersion, laid the sheet on the film and set the stack's height. Then r²SCAN+rVV10 relaxed its atoms for up to about eight steps at Γ, and r²SCAN at one other k-point lined up the sheet and the film's middle by the potentials at their atoms. The insulator's edges are medians over 6 cells of the glass alone, which PET-MAD quenched and r²SCAN relaxed. They are from PBE0 with 1/ε∞ of exact exchange, in one snapshot of PET-MAD's zero-point and 300 K vibrations. The sheet is cut from the 2H crystal, as r²SCAN+rVV10 relaxes that. Its edges are the free sheet's in HSE06, each moved as spin–orbit coupling moves r²SCAN's. The code is our DFT code, but for the crystal, the spin–orbit shifts and the glass's ε∞, which are VASP's.", "check_against_measurements": {"summary": "This method failed its check, against 20 barriers for holes by photoemission on MoS₂ and WS₂ of one or more layers. A change of insulator was 1.31 eV off (root mean square), where 0.5 was allowed and predicting no change gives 1.28. The values were 1.0 eV off, and the worst, one each of TiO₂ and ZnO, 2.5 eV. Three changes of channel on silica were 0.95 eV off, against 0.57. Six conduction edges by internal photoemission were from 0.4 eV too low to 1.4 eV too high. These figures are from before hydrogen was tethered to the anions in the melt. The channel's gap, which the barrier for electrons subtracts, is unchecked, as are the density, the permittivity and the bonds.", "properties": {}}, "caveats": ["The barriers rest on the dipoles of the film's faces, which the potential and the assumed amount of hydrogen set, and the standard errors leave that out. The potential feels no long-range field, and nothing keeps a film unpolarised. So a stack's barriers are for the film's middle, between faces whose own can differ by 2 eV. An insulator that is grown on a sheet may meet it quite differently, and its screening of the sheet's gap isn't included.", "A stack has a gap if r²SCAN gives it over 0.3 eV at its one k-point. The others are averaged in, and the mean is unsound if they are the majority.", "By our own rule, a cell is partly crystallised if its cations' strongest Bragg peak is over half a perfect crystal's. Glassy ones have 0.15 to 0.4 of it, and some lie between.", "The hybrid's gaps of these glasses can miss those of real films by about 2 eV either way. Silica's is 9.9 eV against a measured 8.9 (Afanas'ev and Stesmans, 2000).", "The quick quench leaves defects in some films, such as molecules of water, or silicon with under four anions."], "this_stack": {"electron_barrier_ev": 2.079, "hole_barrier_ev": 1.604, "r2scan_gap_at_one_k_point_ev": 1.513}, "mean_of_all_stacks": {"electron_barrier_ev": 1.89, "hole_barrier_ev": 1.794, "percent_with_a_gap": 100.0}, "partly_crystallised": false, "strongest_bragg_peak_of_the_cations": 0.231, "closest_pair_across_without_hydrogen": {"atoms": "Te–O", "angstrom": 3.04}, "hydrogens_on_no_anion": 0, "oxygens_with_two_or_more_hydrogens": 0, "quench_ps": 14.4, "structure_from_learned_potential": {"lattice_angstrom": [[12.271, 0.0, 0.0], [-6.135, 10.627, 0.0], [0.0, 0.0, 25.843]], "sites_fractional": [["Mo", 0.1731, 0.6692, 0.0676], ["Te", 0.8418, 0.3361, 0.9998], ["Te", 0.842, 0.3373, 0.1384], ["Mo", 0.3404, 0.0018, 0.068], ["Te", 0.0066, 0.6691, 0.9979], ["Te", 0.0076, 0.6707, 0.1375], ["Mo", 0.1738, 0.1693, 0.0683], ["Te", 0.8408, 0.8363, 0.9986], ["Te", 0.8416, 0.8365, 0.1374], ["Mo", 0.3408, 0.5037, 0.0687], ["Te", 0.0077, 0.1697, 0.9988], ["Te", 0.0074, 0.1686, 0.1382], ["Mo", 0.507, 0.8354, 0.068], ["Te", 0.1735, 0.5018, 0.9986], ["Te", 0.1743, 0.504, 0.1378], ["Mo", 0.5067, 0.3351, 0.068], ["Te", 0.1744, 0.003, 0.9983], ["Te", 0.174, 0.002, 0.1376], ["Mo", 0.6741, 0.6699, 0.0679], ["Te", 0.3402, 0.3376, 0.9994], ["Te", 0.3407, 0.3359, 0.1375], ["Mo", 0.8418, 0.0032, 0.0684], ["Te", 0.5067, 0.6684, 0.9984], ["Te", 0.5083, 0.6702, 0.1377], ["Mo", 0.6761, 0.1693, 0.0697], ["Te", 0.34, 0.8351, 0.9982], ["Te", 0.3403, 0.8353, 0.137], ["Mo", 0.8414, 0.5035, 0.0683], ["Te", 0.5112, 0.1685, 0.0001], ["Te", 0.5066, 0.1682, 0.1378], ["Mo", 0.0076, 0.8362, 0.0676], ["Te", 0.6741, 0.5026, 0.9988], ["Te", 0.6727, 0.5014, 0.1363], ["Mo", 0.0082, 0.336, 0.0689], ["Te", 0.6748, 0.0024, 0.9994], ["Te", 0.674, 0.0009, 0.1381], ["O", 0.7518, 0.1347, 0.7702], ["O", 0.9787, 0.4964, 0.5618], ["N", 0.7865, 0.443, 0.6556], ["O", 0.8634, 0.2346, 0.6799], ["O", 0.7523, 0.5417, 0.3491], ["Hf", 0.7478, 0.6913, 0.3181], ["O", 0.7698, 0.8688, 0.5678], ["Hf", 0.1636, 0.2775, 0.7997], ["O", 0.9349, 0.4328, 0.8653], ["O", 0.29, 0.2236, 0.8147], ["Sc", 0.8697, 0.7258, 0.4606], ["Sc", 0.1339, 0.6152, 0.6318], ["Sc", 0.3628, 0.8746, 0.5874], ["O", 0.0674, 0.2033, 0.7313], ["O", 0.2427, 0.2413, 0.42], ["O", 0.5286, 0.4739, 0.7939], ["Hf", 0.4483, 0.2175, 0.5265], ["O", 0.3993, 0.3651, 0.5207], ["Hf", 0.9172, 0.0491, 0.5689], ["O", 0.3374, 0.8873, 0.2626], ["O", 0.5176, 0.9307, 0.6289], ["O", 0.3711, 0.9875, 0.3906], ["O", 0.2959, 0.7536, 0.6656], ["O", 0.1567, 0.8416, 0.5537], ["O", 0.6572, 0.5079, 0.5632], ["O", 0.943, 0.3829, 0.7701], ["O", 0.0717, 0.4435, 0.6545], ["O", 0.4255, 0.2436, 0.9037], ["O", 0.927, 0.0674, 0.6532], ["Sc", 0.5488, 0.1179, 0.6266], ["O", 0.5082, 0.4936, 0.4175], ["Hf", 0.8662, 0.2599, 0.8266], ["Sc", 0.0418, 0.3797, 0.5152], ["O", 0.4542, 0.6186, 0.473], ["O", 0.4891, 0.2807, 0.4512], ["O", 0.7172, 0.7304, 0.4817], ["Hf", 0.2648, 0.0503, 0.7905], ["O", 0.8525, 0.3132, 0.4884], ["O", 0.2385, 0.7839, 0.4584], ["Sc", 0.191, 0.6103, 0.4004], ["Hf", 0.9892, 0.813, 0.805], ["O", 0.8276, 0.9682, 0.7508], ["Sc", 0.7344, 0.9759, 0.3702], ["N", 0.2887, 0.4365, 0.851], ["Sc", 0.959, 0.6217, 0.3617], ["O", 0.0152, 0.0165, 0.2704], ["O", 0.9174, 0.6517, 0.8441], ["O", 0.0314, 0.294, 0.4427], ["O", 0.1572, 0.7473, 0.3547], ["O", 0.5036, 0.2379, 0.3584], ["O", 0.5352, 0.5461, 0.6479], ["Sc", 0.2253, 0.283, 0.5581], ["Sc", 0.4098, 0.9508, 0.473], ["O", 0.7234, 0.1904, 0.593], ["Sc", 0.0557, 0.1477, 0.4398], ["O", 0.0075, 0.2316, 0.8388], ["O", 0.0331, 0.8933, 0.4642], ["Hf", 0.6178, 0.4075, 0.3992], ["Hf", 0.0154, 0.0139, 0.7195], ["Hf", 0.7276, 0.5534, 0.8117], ["O", 0.4558, 0.8329, 0.519], ["O", 0.7788, 0.6705, 0.2466], ["O", 0.2894, 0.5167, 0.3997], ["O", 0.5785, 0.6531, 0.3345], ["O", 0.7749, 0.0438, 0.5167], ["Hf", 0.7038, 0.7728, 0.7471], ["Hf", 0.3811, 0.8796, 0.3347], ["Sc", 0.3695, 0.6407, 0.5331], ["Sc", 0.7822, 0.3415, 0.7298], ["Sc", 0.7812, 0.4683, 0.5256], ["O", 0.7243, 0.5223, 0.4621], ["O", 0.3587, 0.972, 0.7484], ["O", 0.6882, 0.6076, 0.725], ["Sc", 0.32, 0.5784, 0.7932], ["O", 0.1081, 0.5368, 0.4705], ["Sc", 0.9752, 0.7736, 0.5932], ["Hf", 0.8782, 0.6371, 0.6997], ["O", 0.2097, 0.2636, 0.6366], ["O", 0.2307, 0.4376, 0.524], ["O", 0.7902, 0.8871, 0.3114], ["Hf", 0.6707, 0.7247, 0.6174], ["Sc", 0.8737, 0.3519, 0.6194], ["O", 0.1871, 0.611, 0.7939], ["O", 0.5364, 0.6783, 0.562], ["Sc", 0.9992, 0.9652, 0.3426], ["Hf", 0.4689, 0.4922, 0.7236], ["O", 0.6312, 0.4306, 0.8697], ["O", 0.9968, 0.6689, 0.4346], ["N", 0.1944, 0.0376, 0.707], ["Hf", 0.1451, 0.9988, 0.5239], ["O", 0.918, 0.7769, 0.3601], ["O", 0.791, 0.1624, 0.375], ["O", 0.6769, 0.2743, 0.8], ["O", 0.1693, 0.0162, 0.3725], ["N", 0.6664, 0.8389, 0.673], ["Hf", 0.4849, 0.8053, 0.6903], ["O", 0.5685, 0.9864, 0.3373], ["Hf", 0.0523, 0.2719, 0.6618], ["O", 0.9937, 0.2541, 0.583], ["Hf", 0.8963, 0.3256, 0.4098], ["Sc", 0.4285, 0.379, 0.8551], ["O", 0.4466, 0.1189, 0.8233], ["O", 0.4809, 0.0542, 0.5443], ["Sc", 0.1545, 0.8642, 0.4131], ["O", 0.2327, 0.6765, 0.5652], ["Hf", 0.4835, 0.6605, 0.3947], ["O", 0.0595, 0.0157, 0.7934], ["N", 0.4989, 0.2522, 0.6082], ["Sc", 0.5885, 0.2511, 0.8681], ["N", 0.4934, 0.6779, 0.7456], ["O", 0.6213, 0.8408, 0.4192], ["O", 0.6007, 0.1828, 0.7011], ["O", 0.5715, 0.9493, 0.7352], ["O", 0.1644, 0.9043, 0.8335], ["Sc", 0.0069, 0.5635, 0.8001], ["Hf", 0.6105, 0.4259, 0.6347], ["O", 0.3744, 0.7329, 0.3676], ["N", 0.8264, 0.5145, 0.7597], ["Hf", 0.6924, 0.1561, 0.5158], ["O", 0.0492, 0.7335, 0.7513], ["Sc", 0.6458, 0.8424, 0.5051], ["O", 0.776, 0.7407, 0.8137], ["O", 0.4454, 0.3262, 0.694], ["O", 0.3409, 0.0012, 0.638], ["N", 0.3048, 0.0545, 0.4768], ["O", 0.0063, 0.4851, 0.3694], ["Sc", 0.5803, 0.5529, 0.4995], ["Hf", 0.7627, 0.0452, 0.704], ["Hf", 0.5529, 0.0942, 0.767], ["Hf", 0.0933, 0.6714, 0.5094], ["O", 0.2745, 0.143, 0.5715], ["O", 0.5885, 0.075, 0.45], ["N", 0.0723, 0.1275, 0.5174], ["O", 0.7129, 0.1802, 0.8837], ["O", 0.7343, 0.3326, 0.4007], ["Sc", 0.3231, 0.4158, 0.4508], ["Sc", 0.2266, 0.8795, 0.6956], ["Hf", 0.3218, 0.1712, 0.6505], ["O", 0.908, 0.8193, 0.7256], ["O", 0.2849, 0.4257, 0.748], ["Hf", 0.342, 0.1498, 0.4059], ["O", 0.0122, 0.9463, 0.5851], ["O", 0.0471, 0.7143, 0.6512], ["O", 0.9188, 0.0273, 0.393], ["O", 0.8134, 0.6919, 0.633], ["O", 0.9214, 0.6677, 0.5277], ["Sc", 0.6071, 0.1458, 0.3785], ["O", 0.6424, 0.2936, 0.5205], ["H", 0.8299, 0.9298, 0.2791], ["H", 0.084, 0.0629, 0.2472], ["H", 0.2543, 0.8532, 0.2485], ["H", 0.739, 0.6022, 0.2221], ["H", 0.3502, 0.1627, 0.9021], ["H", 0.9087, 0.4549, 0.8966], ["H", 0.2437, 0.4402, 0.8836], ["H", 0.7118, 0.1321, 0.9135]]}, "structure_after_r2scan": {"lattice_angstrom": [[12.271, 0.0, 0.0], [-6.135, 10.627, 0.0], [0.0, 0.0, 25.843]], "sites_fractional": [["Mo", 0.25, 0.7168, 0.0659], ["Te", 0.9171, 0.3783, 0.9968], ["Te", 0.9176, 0.3802, 0.1367], ["Mo", 0.4182, 0.0459, 0.0658], ["Te", 0.0832, 0.7129, 0.9952], ["Te", 0.0832, 0.7131, 0.1363], ["Mo", 0.251, 0.2172, 0.0656], ["Te", 0.9165, 0.8801, 0.9952], ["Te", 0.9155, 0.8787, 0.1368], ["Mo", 0.4196, 0.5493, 0.0669], ["Te", 0.0843, 0.2137, 0.9955], ["Te", 0.0847, 0.213, 0.1365], ["Mo", 0.5803, 0.8775, 0.0662], ["Te", 0.2498, 0.5471, 0.9978], ["Te", 0.2498, 0.548, 0.1351], ["Mo", 0.5802, 0.379, 0.0653], ["Te", 0.2469, 0.0442, 0.9982], ["Te", 0.2485, 0.0459, 0.1342], ["Mo", 0.7504, 0.7175, 0.0656], ["Te", 0.4171, 0.3854, 0.9961], ["Te", 0.417, 0.3811, 0.1361], ["Mo", 0.9211, 0.0464, 0.0663], ["Te", 0.5828, 0.714, 0.9958], ["Te", 0.5845, 0.715, 0.1367], ["Mo", 0.7507, 0.2161, 0.067], ["Te", 0.4168, 0.8803, 0.9955], ["Te", 0.417, 0.8806, 0.1361], ["Mo", 0.9209, 0.5465, 0.0658], ["Te", 0.5845, 0.2144, 0.9972], ["Te", 0.582, 0.2139, 0.1359], ["Mo", 0.0779, 0.8751, 0.0661], ["Te", 0.7521, 0.5486, 0.9968], ["Te", 0.7504, 0.5462, 0.1322], ["Mo", 0.0815, 0.3769, 0.0666], ["Te", 0.7512, 0.0466, 0.9989], ["Te", 0.7511, 0.0462, 0.1351], ["O", 0.7351, 0.1273, 0.7698], ["O", 0.9653, 0.489, 0.5625], ["N", 0.77, 0.4348, 0.6561], ["O", 0.8446, 0.2246, 0.6798], ["O", 0.7343, 0.5319, 0.3487], ["Hf", 0.7299, 0.6822, 0.3188], ["O", 0.7496, 0.8588, 0.5686], ["Hf", 0.1477, 0.2617, 0.7998], ["O", 0.9143, 0.4218, 0.864], ["O", 0.2773, 0.2115, 0.815], ["Sc", 0.8504, 0.716, 0.4598], ["Sc", 0.1165, 0.6053, 0.6315], ["Sc", 0.3509, 0.8658, 0.5887], ["O", 0.0496, 0.1928, 0.7315], ["O", 0.224, 0.2322, 0.4205], ["O", 0.5115, 0.4618, 0.7962], ["Hf", 0.4294, 0.208, 0.5263], ["O", 0.3816, 0.3559, 0.5207], ["Hf", 0.8984, 0.0394, 0.5692], ["O", 0.3175, 0.8786, 0.263], ["O", 0.5036, 0.9237, 0.6318], ["O", 0.3531, 0.9788, 0.3904], ["O", 0.2797, 0.7442, 0.6652], ["O", 0.1352, 0.8298, 0.5538], ["O", 0.6396, 0.4972, 0.5636], ["O", 0.9271, 0.3731, 0.7692], ["O", 0.0547, 0.4338, 0.6548], ["O", 0.409, 0.2233, 0.9055], ["O", 0.9072, 0.0573, 0.6535], ["Sc", 0.5332, 0.1106, 0.6268], ["O", 0.4893, 0.484, 0.4178], ["Hf", 0.8524, 0.2497, 0.8258], ["Sc", 0.0237, 0.3706, 0.5157], ["O", 0.4363, 0.6097, 0.4729], ["O", 0.4703, 0.2709, 0.4511], ["O", 0.6989, 0.7209, 0.4823], ["Hf", 0.2483, 0.0375, 0.7911], ["O", 0.8336, 0.3066, 0.4891], ["O", 0.2219, 0.7741, 0.4589], ["Sc", 0.1732, 0.6013, 0.401], ["Hf", 0.9714, 0.8015, 0.8058], ["O", 0.8096, 0.9587, 0.7512], ["Sc", 0.7157, 0.9676, 0.3704], ["N", 0.272, 0.4189, 0.853], ["Sc", 0.9425, 0.6136, 0.3623], ["O", 0.9987, 0.005, 0.2712], ["O", 0.9012, 0.6408, 0.845], ["O", 0.0103, 0.2831, 0.4437], ["O", 0.1384, 0.7387, 0.3558], ["O", 0.4848, 0.23, 0.3582], ["O", 0.5167, 0.5364, 0.6491], ["Sc", 0.2064, 0.2731, 0.5585], ["Sc", 0.3931, 0.941, 0.4735], ["O", 0.7071, 0.1832, 0.5926], ["Sc", 0.0372, 0.1382, 0.4401], ["O", 0.9932, 0.2223, 0.8389], ["O", 0.0146, 0.8825, 0.4652], ["Hf", 0.5988, 0.3986, 0.3988], ["Hf", 0.9967, 0.0033, 0.72], ["Hf", 0.7104, 0.5405, 0.8137], ["O", 0.4417, 0.8239, 0.5196], ["O", 0.7697, 0.6717, 0.2475], ["O", 0.2714, 0.5077, 0.3997], ["O", 0.5607, 0.6425, 0.3351], ["O", 0.7575, 0.0354, 0.5167], ["Hf", 0.6864, 0.7618, 0.7492], ["Hf", 0.3615, 0.8701, 0.3349], ["Sc", 0.3508, 0.6298, 0.5331], ["Sc", 0.7632, 0.33, 0.7305], ["Sc", 0.7622, 0.4576, 0.5247], ["O", 0.705, 0.5125, 0.4621], ["O", 0.3406, 0.9608, 0.7478], ["O", 0.6687, 0.5961, 0.7264], ["Sc", 0.3031, 0.5633, 0.7964], ["O", 0.0923, 0.5281, 0.4712], ["Sc", 0.9542, 0.7616, 0.593], ["Hf", 0.8599, 0.6263, 0.7001], ["O", 0.1916, 0.2535, 0.637], ["O", 0.2135, 0.4281, 0.5236], ["O", 0.7715, 0.8777, 0.3123], ["Hf", 0.6507, 0.7151, 0.6183], ["Sc", 0.8565, 0.3428, 0.62], ["O", 0.1712, 0.5977, 0.7959], ["O", 0.5171, 0.6648, 0.5622], ["Sc", 0.9792, 0.9536, 0.3438], ["Hf", 0.4531, 0.4811, 0.7254], ["O", 0.6155, 0.4173, 0.8723], ["O", 0.9799, 0.6592, 0.4356], ["N", 0.1767, 0.0272, 0.7072], ["Hf", 0.1269, 0.9883, 0.525], ["O", 0.8952, 0.7663, 0.3641], ["O", 0.7722, 0.1543, 0.3751], ["O", 0.6565, 0.2638, 0.7998], ["O", 0.1481, 0.006, 0.3742], ["N", 0.6456, 0.8273, 0.6747], ["Hf", 0.4648, 0.7932, 0.6937], ["O", 0.5493, 0.9764, 0.3377], ["Hf", 0.0337, 0.2617, 0.6625], ["O", 0.9777, 0.2447, 0.583], ["Hf", 0.8766, 0.3163, 0.4105], ["Sc", 0.4118, 0.3626, 0.8569], ["O", 0.4288, 0.1025, 0.8251], ["O", 0.4646, 0.0441, 0.5448], ["Sc", 0.1379, 0.8563, 0.4149], ["O", 0.2173, 0.669, 0.5652], ["Hf", 0.4654, 0.6515, 0.395], ["O", 0.0463, 0.0096, 0.7934], ["N", 0.4815, 0.2438, 0.6082], ["Sc", 0.5729, 0.2368, 0.8692], ["N", 0.4759, 0.6665, 0.7479], ["O", 0.6036, 0.8314, 0.4195], ["O", 0.5839, 0.1699, 0.7012], ["O", 0.5539, 0.9361, 0.739], ["O", 0.1458, 0.8926, 0.8344], ["Sc", 0.9905, 0.5526, 0.8006], ["Hf", 0.593, 0.4173, 0.6355], ["O", 0.3573, 0.7262, 0.3689], ["N", 0.8089, 0.5047, 0.7604], ["Hf", 0.6739, 0.1473, 0.5158], ["O", 0.0306, 0.7223, 0.7519], ["Sc", 0.6273, 0.8333, 0.5056], ["O", 0.7583, 0.7289, 0.8155], ["O", 0.4287, 0.3156, 0.6947], ["O", 0.3235, 0.9924, 0.6373], ["N", 0.2861, 0.0432, 0.4768], ["O", 0.9873, 0.4762, 0.3706], ["Sc", 0.5616, 0.5432, 0.5006], ["Hf", 0.7428, 0.0338, 0.7041], ["Hf", 0.5354, 0.0825, 0.7676], ["Hf", 0.0748, 0.6613, 0.51], ["O", 0.2566, 0.1333, 0.5714], ["O", 0.5703, 0.0654, 0.45], ["N", 0.0545, 0.1175, 0.5178], ["O", 0.7005, 0.1679, 0.8823], ["O", 0.7147, 0.3231, 0.4017], ["Sc", 0.3055, 0.4067, 0.4509], ["Sc", 0.2087, 0.8714, 0.6942], ["Hf", 0.3042, 0.162, 0.6505], ["O", 0.8893, 0.8088, 0.7271], ["O", 0.2683, 0.4129, 0.7497], ["Hf", 0.3234, 0.1407, 0.406], ["O", 0.9921, 0.9355, 0.5855], ["O", 0.0284, 0.7036, 0.6512], ["O", 0.8998, 0.0188, 0.3931], ["O", 0.7938, 0.6832, 0.6342], ["O", 0.9007, 0.6552, 0.5277], ["Sc", 0.5884, 0.1372, 0.3784], ["O", 0.6225, 0.2831, 0.5204], ["H", 0.811, 0.9191, 0.2798], ["H", 0.0687, 0.0466, 0.248], ["H", 0.2433, 0.8407, 0.242], ["H", 0.7452, 0.6081, 0.2211], ["H", 0.3365, 0.141, 0.9006], ["H", 0.8849, 0.4463, 0.8937], ["H", 0.2247, 0.4213, 0.8851], ["H", 0.7065, 0.1251, 0.9126]]}, "definitions": "The barrier for holes is the channel's valence edge less the insulator's, and that for electrons is the insulator's conduction edge less the channel's. By our own rule, the glass's valence edge passes over one filled level for every 20 anions, which in oxides usually puts it 0.2 to 0.7 eV under the highest, and with nitrogen can put it further. Its conduction edge passes over up to as many empty levels that are spread over fewer than ten atoms.", "run_times": ["r²SCAN and HSE06 on the channel in our DFT code, 2 runs (3 to 12 atoms): 17 to 235 s each on 16 vCPUs (AMD EPYC, Intel Xeon).", "melt, quench and vibrations of the glass with PET-MAD, 6 runs (101 atoms): 1,598 to 2,360 s each on 4 vCPUs (AMD EPYC).", "r²SCAN relaxation of the glass in our DFT code, 6 runs (101 atoms): 128 to 354 s each on 16 vCPUs (AMD EPYC, Intel Xeon).", "levels of the glass in our DFT code, once with HSE06 and twice with dielectric-dependent PBE0, 6 runs (101 atoms): 364 to 923 s each on 16 vCPUs (AMD EPYC, Intel Xeon).", "melt and quench of the film with PET-MAD, 16 runs (156 atoms): 2,751 to 3,419 s each on 4 vCPUs (AMD EPYC).", "relaxation of the sheet on the film with PET-MAD and D3, 16 runs (192 atoms): 539 to 906 s each on 4 vCPUs (AMD EPYC).", "r²SCAN+rVV10 relaxation of the stack in our DFT code, 16 runs (192 atoms): 168 to 335 s each on 16 vCPUs (AMD EPYC, Intel Xeon)."]}